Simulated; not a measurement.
{"formula": "NiMnTeS", "space_group": "R3m", "property": "magnetocrystalline anisotropy and orbital moments", "method": {"name": "r²SCAN with spin–orbit coupling, in the projected form, by second variation, summed by tetrahedra", "program": "dft", "known_error": "On 20 ferromagnetic metals in our tests, given their measured structures and orders, it had the measured easy direction for 16 and the anisotropy constant within a factor of two for 10, but another order can reverse its sign. r²SCAN has no unique form for spins that can tilt. On 60 random magnets with small cells, in the DFT code but with smearing, older PAW data and coarser k-meshes, the spin–orbit part in its multicollinear form, which we trust less, differed from the projected form's by a median of 21%, and had the other sign for 6. In the projected form, second variation came within 10% of self-consistent runs for 56 of the 58 of those that had both."}, "notes": ["These values belong to the calculated collinear order, which may well not be the real one, and another order would have others.", "The anisotropy is for 0 K, and includes the dipolar energy. We haven't tested the orbital moments against measurements.", "The remaining notes are on the crystal's structure and ground state.", "Without a U, r²SCAN+rVV10 can turn an insulating sulfide or selenide with moments into a metal, as r²SCAN did GaV₄S₈ in our tests, though most such metals had no gap in HSE06 either.", "r²SCAN+rVV10 can give a metal moments that are too large, or that the real one lacks, and can choose the wrong order."], "caution": "Some of these results are doubtful; see the notes after them.", "structure": {"cell": {"a": 3.881, "c": 18.917}, "sites": [["Ni", "3a", 0, 0, 0], ["Mn", "3a", 0, 0, 0.4025], ["Te", "3a", 0, 0, 0.6115], ["S", "3a", 0, 0, 0.117]], "relaxed_in": "r²SCAN+rVV10", "starting_structure": "a calculated one from the Alexandria database"}, "values": {"anisotropy_constant_MJ_per_m3": -0.11, "anisotropy_energy_meV_per_magnetic_atom": -0.057, "easy_plane_at_right_angles_to": "c", "direction_is_clear_of_the_k_point_error": true, "orbital_moments_μB": {"spins along c": {"Ni": 0.029, "Mn": 0.012, "Te": 0.002, "S": -0.001}, "spins along a": {"Ni": 0.047, "Mn": 0.008, "Te": 0.014, "S": -0.006}}}, "ground_state": {"method": "r²SCAN+rVV10", "program": "dft", "energy_above_hull_meV_per_atom": 126, "magnetic_order": "antiferromagnetic"}, "notes_on_the_results": {"notes": ["In the calculated order, spins are parallel out to 3.88 Å, and opposed in all of the Mn–Mn pairs at 6.69 Å and in none at 6.72 Å. The real crystal's pattern can be another.", "Spin–orbit coupling is added to the collinear state by second variation. In r²SCAN the spin moments within atomic spheres are Ni ±0.47, Mn ±3.95, Te ±0.09 μB. The magnetic atoms are taken to be those of Mn.", "The spins lie in the plane at right angles to c. Along c they cost 0.057 meV per magnetic atom more, so K = −0.110 MJ/m³, to within about 0.012 from the k-points and how they are summed.", "In meV per magnetic atom, the energy along a less that along c is made of +0.069 from spin–orbit coupling in second variation with smearing, −0.012 from removing the smearing and −0.114 from the dipolar fields between the atoms (without a sample's shape). Half the change in each element's spin–orbit energy is Ni −0.271, Mn −0.144, Te +0.442, S +0.091. That splits what two elements cause together equally between them, and would add up to the first part if second order were exact.", "Orbital moments are means over a site's atoms, projected on orthogonalised (Löwdin) atomic orbitals, in second variation, and positive where parallel to the atom's spin.", "The elements' parts nearly cancel, so second variation may be far off a self-consistent result.", "The dipolar part is summed over the spin density of the run without spin–orbit coupling. It leaves out each atom's field on itself, taking an atom to be all the points that lie nearest to it. With touching spheres as the atoms, it would be −0.110 meV per magnetic atom, in place of −0.114.", "In its projected form, r²SCAN sees the spin density only along the direction that is being tested, so a tilt of the spins away from that direction has no exchange field.", "By the DFT code's own check, second variation's spin–orbit part may be off even in sign, through terms of higher order in the coupling or too coarse a k-mesh.", "The finest k-mesh has 6,912 points. The directions' energies are summed on it by tetrahedra, which have no smearing but converge more slowly with the k-mesh. The density, the spin and orbital moments and the elements' shares have a Gaussian smearing of 0.1 eV. The PAW data and the cutoff, of 528 eV, are the defaults of the DFT code."]}, "run_times": {"this_property": ["r²SCAN single point (8 atoms, 256 k-points, spin-polarised): 33 s on 4 vCPUs (Intel Xeon).", "NumPy and SciPy, dipolar sum over the spin density: 7 s on 4 vCPUs (Intel Xeon).", "r²SCAN single point with force-theorem magnetic anisotropy, continued from the converged state, 3 runs (8 atoms, 256 k-points, spin-polarised): from 2.3 min to 16 min (6,912-point k-mesh for the non-self-consistent bands) on 4 vCPUs (Intel Xeon), summing to 24 min.", "Together these used 1.7 vCPU-hours."]}}